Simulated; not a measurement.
{"formula": "Tl6MgBr8", "space_group": "Fm-3m", "property": "spin–orbit splittings at the band edges", "method": {"name": "r²SCAN with spin–orbit coupling", "program": "dft", "known_error": "In our tests on 11 semiconductors with no atom heavier than tellurium, r²SCAN's split-off energies were typically 5% under the measured ones (in Carrier and Wei, arXiv:cond-mat/0403409), while its gaps are usually too narrow, and its spin splittings have had only one test against measurement (Sakano et al., arXiv:1205.3005)."}, "notes": ["The bands, and so the gap, were made self-consistent with spin–orbit coupling, with no atom moved.", "The crystal has an inversion, which with time reversal keeps every level twofold, so no band's spins are split.", "The remaining notes are on the crystal's structure and ground state.", "Without spin–orbit coupling, the gap in r²SCAN+rVV10 of a halide of Tl or Pb is typically about 10% too narrow.", "With spin–orbit coupling a gap in r²SCAN+rVV10 is usually too narrow, so it needn't be nearer the real one than the gap without."], "structure": {"cell": {"a": 13.055}, "sites": [["Tl", "24d", 0, 0.25, 0.25], ["Mg", "4a", 0, 0, 0], ["Br", "8c", 0.25, 0.25, 0.25], ["Br", "24e", 0.2083, 0, 0]], "relaxed_in": "r²SCAN+rVV10", "starting_structure": "a calculated one, made by putting other elements into a structure from the Materials Project or the Crystallography Open Database and relaxing it with the learned potential PET-OMat"}, "values": {"r²SCAN_gap_without_the_coupling_eV": 2.67, "r²SCAN_gap_with_the_coupling_eV": 2.4, "valence_top_at": "Γ", "conduction_bottom_at": "Γ", "valence_split_off_energy_eV": 0.077, "valence_spin_splitting_meV": 0, "valence_spin_splitting_coefficient_α_eV_Å": 0, "conduction_spin_splitting_meV": 0, "conduction_spin_splitting_coefficient_α_eV_Å": 0}, "ground_state": {"method": "r²SCAN+rVV10", "program": "dft", "energy_above_hull_meV_per_atom": 56, "magnetic_order": "none"}, "notes_on_the_results": {"notes": ["Without the coupling, the valence edge at Γ is a threefold level. With it, the edge there is fourfold, counting spins, and a twofold level lies 77 meV lower, which is the split-off energy.", "Without the coupling, the conduction edge isn't a threefold level that lies clear of the other bands, so it gets no split-off energy."]}, "run_times": {"this_property": ["r²SCAN single point, 2 runs (15 atoms): 6 s (16 k-points) and 12 s (4×4×4 k-mesh) on 4 vCPUs (Intel Xeon).", "r²SCAN single point with band energies, 2 runs (15 atoms, 16 k-points): 9 s (bands at 2 k-points) and 20 s (bands at 22 k-points) on 4 vCPUs (Intel Xeon).", "r²SCAN+SOC single point with band energies (15 atoms, 16 k-points, with a search for the band edges over many further k-points): 5 s on 16 vCPUs (AMD EPYC).", "Together these used 4.5 vCPU-minutes."]}}